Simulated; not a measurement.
{"formula": "ScZrNi", "space_group": "Cm", "property": "Bader charges", "method": {"name": "r²SCAN, with Bader's analysis of the density", "program": "our DFT code", "known_error": "In our tests on over 100 crystals, our DFT code's and VASP's mean charges of an element differed by 0.01 e in the median, and by about 0.3 e at most, in perchlorates, where our DFT code's match a calculation with all the electrons."}, "notes": ["Sites are numbered by element in the order of the structure's list, and are given only where an element's atoms differ by 0.05 e or more.", "A Bader charge is not an oxidation state: in a salt it's usually smaller, and in an alloy it also counts how the atoms share the space.", "Our own script averages the atoms' charges, and gives any maximum of the density on a bond between two like atoms of a non-metal or metalloid to those atoms.", "Electrons between the atoms, as in an electride, count as an atom's unless the density has a maximum there."], "caution": "The crystal's structure or ground state is in some doubt; see the notes after the results.", "values": {"mean_charges_e": {"Sc": 1.26, "Zr": 0.58, "Ni": -1.85}, "charges_of_unlike_sites_e": {"Sc1": 1.32, "Sc2": 1.2, "Zr1": 0.86, "Zr2": 0.31}, "mean_basin_volumes_Å3": {"Sc": 13.5, "Zr": 21.4, "Ni": 22.2}}, "structure": {"cell": {"a": 11.31, "b": 3.319, "c": 7.419, "beta": 124.89}, "sites": [["Sc", "2a", 0, 0, 0], ["Sc", "2a", 0.4349, 0, 0.317], ["Zr", "2a", 0.1838, 0, 0.7636], ["Zr", "2a", 0.7559, 0, 0.4567], ["Ni", "2a", 0.4608, 0, 0.7004], ["Ni", "2a", 0.7204, 0, 0.062]], "relaxed_in": "r²SCAN", "starting_structure": "a calculated one from the Alexandria database"}, "ground_state": {"method": "r²SCAN", "program": "our DFT code", "energy_above_hull_meV_per_atom": 70, "magnetic_order": "ferromagnetic", "kind_of_order_is_decided_in_this_method": false}, "notes_on_the_results": {"notes": ["The remaining notes are on the crystal's structure and ground state.", "The crystal lies 70 meV per atom above another structure of this formula, one built by analogy with a form of ScNiSn, in space group Pnma.", "The magnetic order is undecided, since a rougher run with opposed spins, which are slight within the atomic spheres, ended near or below parallel spins and wasn't followed up. DFT often gives a metal weak moments that the real one lacks, so this one's may not be real."]}, "run_times": {"this_property": ["Our DFT code, r²SCAN single point with Bader charges (6 atoms, 800 k-points, spin-polarised): 2.1 min on 16 vCPUs (Intel Xeon)."]}}